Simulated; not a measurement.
{"title": "A matched pair for the selective deposition of Mo: MoCl₅, with BuSH as the inhibitor, on Mo(110) and on SiOCH", "precursor": "MoCl₅ [molybdenum pentachloride]", "inhibitor": "BuSH [butanethiol]", "co-reactant": "H₂ [hydrogen]", "series": ["Selective deposition: MoCl₅ [molybdenum pentachloride], after each inhibitor, on two surfaces. The first is bare Mo(110), and the second is methylated amorphous SiO₂ (a model of SiOCH), with 2.8 Si–CH₃ and 1.4 OH per nm²", "Selective deposition: MoCl₅ [molybdenum pentachloride], after BuSH [butanethiol], on two surfaces. The first is bare Mo(110), and the second is each member in turn"], "method": "Plane-wave PAW DFT, on periodic slabs. Learned potentials quenched any glass and proposed the poses and paths, and r²SCAN+rVV10 refined the lowest, so it gives the structures, bond lengths and charges. The other functionals' energies are single points on those structures, with hybrids only where the slab has a gap. A lower pose or path may exist, and only a few sorts of first reaction were searched. On a layer those were up to three sorts at what is left of the surface, and one attack on the inhibitor.", "known_errors": "Such calculations failed our test of whether they predict a measured selectivity. A kinetic rule, which we fixed beforehand, turned their energies into a call of growth on one surface, on the other, or with no selectivity. It was right for 22 of 50 published cases (44%), where always saying “no selectivity” is right for 25. Of the 25 selective cases it got 6 and had 3 backwards, and it called 9 of the other 25 selective. Where all the functionals agreed it was right for 19 of 38. On 24 further cases it got 11, as does that same guess. This tests the slabs, the energies and that rule together, and says nothing of any one energy's accuracy. The simpler comparisons of rates that are given here weren't tested themselves, and neither they nor the methods' agreement should be read as a forecast of whether or where a film grows. Each surface is one small, ideal patch, which is taken to stay as it is. A rate is that of the most reactive site that was found, however scarce, so a face with few such sites can seem as reactive as one with many. Steps, grain boundaries, dirt, later reactions, the precursor's decomposition in the gas and the growth of nuclei are left out, so a ratio of first steps' rates isn't a film's selectivity. This method's transition states missed our check against measurements: r²SCAN+rVV10 put 18 of 19, mostly of small molecules on silicon and metals, lower against the gas than experiments do, and was off by 0.38 eV on average (76% of their mean size, or 3.7 decades in a rate at 250 °C), and rev-vdW-DF2 by 0.30 eV (59%). A second check judged r²SCAN+rVV10's mean errors by pass marks that we fixed beforehand. Its measurements are mostly of small molecules, and its desorptions mostly of weakly bound ones, near 200 K. The 55 free-energy barriers to desorption from metals were 22% off, mostly too high, which passes, but is no better than guessing one value for all (rev-vdW-DF2 was 30% off, mostly too low, and misses). Without Au and Ag r²SCAN+rVV10's error is 32%, which would miss. The 31 on bare oxides and graphite were 18% off, which passes (rev-vdW-DF2 was 29% off, and misses). The 20 prefactors of desorption were 1.5 decades off, mostly too high, which only just passes, but is no better than guessing one value for all. The 16 free-energy barriers to a first reaction on metals were 26% off, mostly too low, which misses (rev-vdW-DF2 was 26% off, mostly too low, and misses). The 14 free-energy barriers to a layer's decomposition on metals were 51% off, mostly too high, which misses, and is no better than guessing one value for all (rev-vdW-DF2 was 50% off, and misses). The worst was four times too high, in a perfect layer that left its fragments no free site, and 3 more layers gave no value. The 10 chances that a precursor reacts at a collision were 4.2 decades off, too high in 8, which misses, and is no better than guessing one value for all (rev-vdW-DF2 was 4.0 decades off, too high in 8, and misses). About half of those references are our estimates from the dose that saturates a face, whereas the calculation is for its best site. The 12 chances that H₂ or CH₄ reacts at a collision with a metal were 1.6 decades off, too high in 12, which passes (rev-vdW-DF2 was 1.0 decades off, too high in 10, and passes). The 43 full layers' densities were 27% off, which misses. On metals the outcome was right for 42 of 43 molecules that react on heating, and 18 of 27 that leave whole, which misses. Another 5 of its slowest cases hadn't ended. No rate was checked for a precursor of Mo, Ru or Hf, on a native oxide, or for any precursor on a layer. The SiOCH slab may not be in its lowest form. ", "definitions": "Energies are electronic ones, in eV, with no zero-point term. A binding energy, a top and a reaction energy count from the surface and the molecule apart, and are negative where they lie lower. A reaction's top is its highest saddle, or what stands in for one, and its products may lie higher still. Its barrier is that top above the whole molecule's bound state, as it's given. No barrier was searched between that state and the gas or a path's start, so the desorption barrier is taken as the binding's size. A reaction's values are those of the site where its path was followed, and its product may lie lower at another. A table of the fastest reaction's rates takes each method's own fastest at each temperature. But on a layer each reaction's way in from the gas was followed too, and gives the top where it's the harder step. A layer's loss counts from the intact layer, with any co-reactant apart. It's that of one of the better-held molecules, so a weaker one may go sooner, and the last ones later. A method that has no value for it is given r²SCAN+rVV10's in the fates. Those and the uptakes are a freshly dosed layer's, before any co-reactant. A star marks what is bound to the surface, and ·H a molecule or ligand that has taken up a hydrogen.", "rates": {"about": "Rates are by transition-state theory, from each named method's energies on r²SCAN+rVV10's structures, with a value for each temperature. The spread is the range of the methods' logarithms. rev-vdW-DF2 and optB88-vdW are close kin, so their agreement shows little. Gases are ideal, with their translation, rigid rotation, symmetry number and spin. Calculated vibrations are r²SCAN+rVV10's harmonic ones, of the whole molecule and of the surface's light atoms that it engages. A small imaginary one counts as real, and any under 50 cm⁻¹ is raised to that. Vibrations from the clean face are r²SCAN+rVV10's harmonic ones for the same sort of state without the inhibitor, so they leave out any entropy that crowding takes. Estimated vibrations come from a rule of ours, which turns a gas's rigid motions into soft vibrations and is fitted to calculated ones, so their prefactors are only typical ones. On 919 calculated states, most of them outside that fit, it misses the free energy's thermal part by 12% on average (about 13-fold in a rate at 280 °C), and by far more with bulky ligands, so it's shifted to match a like calculated state where there is one. Every site is taken to cover 0.2 nm², to match the calculated one, to ignore its neighbours and to trap each molecule that strikes it while it's empty. Desorption follows from that by detailed balance. “At once” marks a constant over kT/h, about 10¹³ s⁻¹, where this theory fails and no spread is given. A reaction's rate is how fast an unreacted site is converted for good, if that were its only reaction. A product can fall back until its by-product leaves, or until a further step uses it up, which is assumed to take a second. Only the time that a site spends unreacted is counted, unless a reaction's note says otherwise, so a rate can exceed that step's. A reaction with no barrier, whose product lies below the bound molecule, is taken straight from the gas, with no wait as that molecule, so its rate is an upper limit. A layer's group that leaves as a molecule counts as lost only once it's in the gas. An H atom that splits off an arriving molecule on a metal is assumed not to return. The rate includes the wait for a molecule, so it can't exceed the collisions, and methods that all reach that limit may still differ on the barrier. Tunnelling, other conformers and a weakly bound molecule's free gliding are left out, so the spread isn't the whole error. These are single steps on an ideal face, and not rates of growth.", "celsius": [250, 400, 550], "pressures_Pa": {"precursor": 10, "inhibitor": 100, "co-reactant": 100}}, "surfaces": {"Mo(110)": {"is": "bare Mo(110)", "work_function_eV": {"r²SCAN+rVV10": 4.74}}, "SiOCH": {"is": "methylated amorphous SiO₂ (a model of SiOCH), with 2.8 Si–CH₃ and 1.4 OH per nm²", "note": "This is one patch of 1.5 nm² of one glass, whose sites differ from each other and from other patches'. It has strained small rings, and hollows about 5 Å deep. Its methyls are all on top, where a real low-k film also has them inside, and often pores.", "slab's_band_edges_from_the_vacuum_eV": {"r²SCAN+rVV10": {"highest_filled": -7.73, "lowest_empty": -1.43}, "HSE06-D3(BJ)": {"highest_filled": -8.57, "lowest_empty": -1.24}}}}, "precursor_on_the_clean_surfaces": {"Mo(110)": {"cell": "1.12 nm², 64 atoms before the gas, 3×3 k-points and 510 eV", "doubts": ["Some of these results are doubtful; see the notes after them."], "whole_molecule": {"held_by": "4 bonds between its Mo and the face's Mo and 8 bonds between its Cl and the face's Mo", "shortest_distances_Å": {"its Mo to the face's Mo": 2.58, "its Cl to the face's Mo": 2.41}, "its_most_stretched_bond": "Mo–Cl, by 16%", "bader_charge_of_the_bound_molecule_e": -1.8, "binding_energy_eV": {"r²SCAN+rVV10": -6.78, "rev-vdW-DF2": -6.31, "optB88-vdW": -6.23, "spread": "0.55 eV (8%)"}, "vibrations": "calculated", "desorption": {"log10_prefactor_per_second_at_400_C": 17.4, "log10_rate_constant_per_second": {"r²SCAN+rVV10": [-46.6, -32.3, -23.3], "rev-vdW-DF2": [-42.0, -28.8, -20.4], "optB88-vdW": [-41.3, -28.2, -19.9], "spread": [5.3, 4.1, 3.4]}}}, "fastest_reaction_by_r²SCAN+rVV10_at_400_C": {"equation": "MoCl₅ → MoCl₄* + Cl*", "doubts": ["Some of these results are doubtful; see the notes after them."], "sort": "scission of its Mo–Cl bond", "bader_charge_of_the_gas's_atoms_at_its_end_e": -2.19, "reaction_energy_eV": {"r²SCAN+rVV10": -7.56, "rev-vdW-DF2": -6.98, "optB88-vdW": -6.85, "spread": "0.71 eV (9%)"}, "vibrations": "calculated", "notes_on_the_results": {"doubts": ["No barrier was found on the path to its product, so its rate is an upper limit."]}}, "notes_on_the_results": {"doubts": ["The search for poses also met a reacted state (MoCl₅ → MoCl₃* + Cl* + Cl*) at about -7.7 eV in r²SCAN+rVV10, below the bound molecule and every product on the surface that is given. No path to it is given, so the molecule may be held more firmly than these values and rates suggest."]}}, "SiOCH": {"cell": "1.45 nm², 109 atoms before the gas, 1×1 k-points and 540 eV", "whole_molecule": {"held_by": "1 bond between its Mo and the face's O and 1 hydrogen bond between its Cl and the face's H", "shortest_distances_Å": {"its Mo to the face's O": 2.27, "its Cl to the face's H": 2.47}, "its_most_stretched_bond": "Mo–Cl, by 5%", "bader_charge_of_the_bound_molecule_e": -0.06, "binding_energy_eV": {"r²SCAN+rVV10": -0.8, "rev-vdW-DF2": -0.65, "optB88-vdW": -0.86, "HSE06-D3(BJ)": -0.87, "spread": "0.22 eV (27%)"}, "vibrations": "calculated", "desorption": {"log10_prefactor_per_second_at_400_C": 17.2, "log10_rate_constant_per_second": {"r²SCAN+rVV10": [10.8, 12.3, 13.1], "rev-vdW-DF2": [12.3, "at once", "at once"], "optB88-vdW": [10.3, 11.8, 12.8], "HSE06-D3(BJ)": [10.1, 11.7, 12.7], "spread": [2.2, null, null]}}}, "fastest_reaction_by_r²SCAN+rVV10_at_400_C": {"equation": "O–H* + MoCl₅ → O–MoCl₄* + HCl", "sort": "exchange of its Cl with the face's O–H", "lengths_at_its_top_Å": {"O–H, parting": 1.3, "H–Cl, forming": 1.47, "Mo–O, forming": 1.99}, "reaction_energy_with_the_by_product_in_the_gas_eV": {"r²SCAN+rVV10": -0.33, "rev-vdW-DF2": -0.28, "optB88-vdW": -0.42, "HSE06-D3(BJ)": -0.54, "spread": "0.26 eV (79%)"}, "desorption_barrier_of_the_by_product_eV": {"r²SCAN+rVV10": 0.28, "rev-vdW-DF2": 0.27, "optB88-vdW": 0.37, "HSE06-D3(BJ)": 0.33, "spread": "0.10 eV (36%)"}, "vibrations": "calculated", "log10_prefactor_per_second_at_400_C": 12.5}}}, "inhibitor_on_the_clean_surfaces": {"Mo(110)": {"cell": "1.12 nm², 64 atoms before the gas, 3×3 k-points and 510 eV", "whole_molecule": {"held_by": "2 bonds between its S and the face's Mo", "shortest_distances_Å": {"its S to the face's Mo": 2.42}, "bader_charge_of_the_bound_molecule_e": -0.24, "binding_energy_eV": {"r²SCAN+rVV10": -2.05, "rev-vdW-DF2": -1.85, "optB88-vdW": -1.84, "spread": "0.21 eV (10%)"}, "vibrations": "calculated", "desorption": {"log10_prefactor_per_second_at_400_C": 17.8, "log10_rate_constant_per_second": {"r²SCAN+rVV10": [-0.9, 3.3, 5.9], "rev-vdW-DF2": [1.0, 4.8, 7.1], "optB88-vdW": [1.1, 4.9, 7.2], "spread": [2.0, 1.6, 1.3]}}}, "fastest_reaction_by_r²SCAN+rVV10_at_400_C": {"equation": "BuSH → C₄H₉S* + H*", "sort": "a reaction in which its S–H bond parts", "lengths_at_its_top_Å": {"S–H, parting": 1.41}, "bader_charge_of_the_gas's_atoms_at_its_end_e": -1.1, "reaction_energy_eV": {"r²SCAN+rVV10": -3.77, "rev-vdW-DF2": -3.44, "optB88-vdW": -3.4, "spread": "0.37 eV (10%)"}, "vibrations": "calculated and estimated", "log10_prefactor_per_second_at_400_C": 12.4}, "other_reactions": [{"equation": "BuSH → SBu* + H*, by S–H scission", "r²SCAN+rVV10": {"reaction_energy_eV": -3.78}}, {"equation": "BuSH → C₄H₉S* + H*, by C–H scission", "r²SCAN+rVV10": {"reaction_energy_eV": -2.39}}]}, "SiOCH": {"cell": "1.45 nm², 109 atoms before the gas, 1×1 k-points and 540 eV", "whole_molecule": {"held_by": "1 hydrogen bond between its S and the face's H and 1 hydrogen bond between its H and the face's O", "shortest_distances_Å": {"its S to the face's H": 2.22, "its H to the face's O": 2.27}, "bader_charge_of_the_bound_molecule_e": 0.06, "binding_energy_eV": {"r²SCAN+rVV10": -0.76, "rev-vdW-DF2": -0.75, "optB88-vdW": -0.96, "HSE06-D3(BJ)": -0.87, "ωB97M-V": -0.77, "spread": "0.21 eV (28%)"}, "vibrations": "calculated", "desorption": {"log10_prefactor_per_second_at_400_C": 16.7, "log10_rate_constant_per_second": {"r²SCAN+rVV10": [10.8, 12.1, 12.9], "rev-vdW-DF2": [10.8, 12.2, 13.0], "optB88-vdW": [8.8, 10.5, 11.6], "HSE06-D3(BJ)": [9.6, 11.2, 12.2], "ωB97M-V": [10.6, 12.0, 12.8], "spread": [2.0, 1.7, 1.4]}}}, "fastest_reaction_by_r²SCAN+rVV10_at_400_C": {"equation": "OH* + BuSH → SBu* + H₂O", "sort": "condensation of its S–H with the face's O–H group", "lengths_at_its_top_Å": {"S–H, parting": 1.76, "Si–O, parting": 1.8, "H–O, forming": 1.11, "Si–S, forming": 2.4}, "reaction_energy_with_the_by_product_in_the_gas_eV": {"r²SCAN+rVV10": 0.29, "rev-vdW-DF2": 0.25, "optB88-vdW": 0.14, "HSE06-D3(BJ)": 0.13, "ωB97M-V": 0.24, "spread": "0.16 eV (55%)"}, "desorption_barrier_of_the_by_product_eV": {"r²SCAN+rVV10": 0.32, "rev-vdW-DF2": 0.26, "optB88-vdW": 0.31, "HSE06-D3(BJ)": 0.26, "ωB97M-V": 0.28, "spread": "0.06 eV (19%)"}, "vibrations": "calculated and estimated", "log10_prefactor_per_second_at_400_C": 11.5}, "other_reactions": [{"equation": "BuSH → SBu* + H*, by S–H scission, opening one of the face's Si–O bonds", "r²SCAN+rVV10": {"reaction_energy_eV": -0.4}, "notes_on_the_results": {"doubts": ["At 400 °C its product mostly falls back."]}}]}}, "inhibitor_layers": {"Mo(110)": {"form": "a layer of C₄H₉S from BuSH, held by S–Mo bonds (BuSH → C₄H₉S* + ½ H₂)", "molecules_in_the_cell": 9, "molecules_per_nm2": 5.9, "height_Å": 7.8, "bonds_to_the_face": {"S–Mo": {"for_each_molecule": 3.0, "mean_Å": 2.52}}, "share_of_the_face_hidden_from_above": 1.0, "widest_opening_from_above_Å": 0.0, "widest_opening_with_one_missing_Å": 0.5, "energy_of_adding_the_first_eV": {"r²SCAN+rVV10": -3.02, "rev-vdW-DF2": -2.81, "optB88-vdW": -2.8, "spread": "0.22 eV (7%)"}, "loss_by_heat": {"equation": "C₄H₉S* → C₄H₉* + S*", "doubts": ["Some of these results are doubtful; see the notes after them."], "reaction_energy_eV": {"r²SCAN+rVV10": -0.21, "rev-vdW-DF2": -0.24, "optB88-vdW": -0.14, "spread": "0.10 eV (48%)"}, "vibrations": "calculated and estimated", "notes_on_the_results": {"doubts": ["By r²SCAN+rVV10 at 400 °C its product mostly falls back, so its rate of crossing is an upper limit on its decomposing by this path.", "In C₄H₉S* → C₄H₉* + S* nothing was followed to the gas. Its products were reached by no joined path, and may still lie far above their lowest places. So the molecule may decompose nearly as fast as it crosses that top.", "Its reaction energy is that of a lower form of the product, to which no way was calculated.", "The layer is crowded, in that its weakest molecule gains 0.7 eV less than a lone one in r²SCAN+rVV10. Any one molecule's loss can relieve that, so a fast loss may only thin the layer."]}}, "loss_by_H₂": {"equation": "C₄H₉S* + H₂ → BuSH + H*", "doubts": ["Some of these results are doubtful; see the notes after them."], "reaction_energy_with_the_by_product_in_the_gas_eV": {"r²SCAN+rVV10": 1.88, "rev-vdW-DF2": 1.78, "optB88-vdW": 2.0, "spread": "0.22 eV (12%)"}, "vibrations": "calculated", "log10_rate_per_molecule_per_second": {"r²SCAN+rVV10": [-10.2, -4.6, -2.1], "rev-vdW-DF2": [-7.8, -3.8, -1.6], "optB88-vdW": [-9.7, -5.4, -2.9], "spread": [2.4, 1.6, 1.3]}, "notes_on_the_results": {"doubts": ["Its saddle is that of one stage of the reaction, and wasn't joined to the reactants and the product, so a higher one may lie on the way.", "The saddle relaxes back to a split H₂, whose energy is known only in r²SCAN+rVV10. The other methods' rates shift that by their median difference in 35 like losses on this face.", "This is of H₂'s binding. No bound state of the whole molecule was found.", "The layer is crowded, in that its weakest molecule gains 0.7 eV less than a lone one in r²SCAN+rVV10. Any one molecule's loss can relieve that, so a fast loss may only thin the layer."]}}}, "SiOCH": {"no_layer": "No layer was built, since by r²SCAN+rVV10 the whole molecule leaves within a second even at 100 °C, and no reaction that was found would leave a lasting product within an hour at 1 kPa and up to 400 °C."}}, "precursor_on_a_full_layer": {"Mo(110)": {"note": "These take the layer as given, though r²SCAN+rVV10 doesn't show it to stay at 250 or 400 or 550 °C.", "cell": "1.54 nm², with 214 atoms in the slab and its layer, 2×2 k-points and a cutoff of 510 eV", "doubts": ["Some of these results are doubtful; see the notes after them."], "whole_molecule": {"held_by": "the charge that it has traded with the surface, with no bond or hydrogen bond, going by distances", "shortest_distances_Å": {"its Mo to an inhibitor's H": 2.75}, "height_of_its_Mo_above_the_undisturbed_layer's_highest_heavy_atom_Å": 2.9, "bader_charge_of_the_bound_molecule_e": -0.74, "binding_energy_eV": {"r²SCAN+rVV10": -1.75, "rev-vdW-DF2": -1.33, "optB88-vdW": -1.53, "spread": "0.42 eV (24%)"}, "vibrations": "estimated", "desorption": {"log10_prefactor_per_second_at_400_C": 16.8, "log10_rate_constant_per_second": {"r²SCAN+rVV10": [1.4, 4.8, 7.0], "rev-vdW-DF2": [5.4, 8.0, 9.6], "optB88-vdW": [3.5, 6.5, 8.4], "spread": [4.0, 3.2, 2.6]}}}, "notes_on_the_results": {"doubts": ["The whole precursor binds more strongly once it has entered between the inhibitors, which is listed as a reaction.", "The bound precursor is partly or wholly an ion, with no bond to the face or the layer. Such ions repel, so this binding holds only for about one to a cell, and doesn't show that they would fill the sites. No hybrid checked that transfer of charge, which semilocal functionals tend to overstate."]}}}, "precursor_on_a_layer_with_one_molecule_missing": {"Mo(110)": {"note": "These take the layer as given, though r²SCAN+rVV10 doesn't show it to stay at 250 or 400 or 550 °C.", "cell": "1.54 nm², with 200 atoms in the slab and its layer, 2×2 k-points and a cutoff of 510 eV", "doubts": ["Some of these results are doubtful; see the notes after them."], "not_searched": ["The products of scission of its Mo–Cl bond didn't keep their bonds as DFT relaxed them."], "whole_molecule": {"held_by": "the charge that it has traded with the surface, with no bond or hydrogen bond, going by distances", "shortest_distances_Å": {"its Cl to an inhibitor's H": 2.59}, "height_of_its_Mo_above_the_undisturbed_layer's_highest_heavy_atom_Å": 1.5, "bader_charge_of_the_bound_molecule_e": -0.89, "binding_energy_eV": {"r²SCAN+rVV10": -2.23, "rev-vdW-DF2": -1.7, "optB88-vdW": -1.92, "spread": "0.53 eV (24%)"}, "vibrations": "estimated", "desorption": {"log10_prefactor_per_second_at_400_C": 16.8, "log10_rate_constant_per_second": {"r²SCAN+rVV10": [-3.3, 1.2, 4.1], "rev-vdW-DF2": [1.8, 5.2, 7.3], "optB88-vdW": [-0.2, 3.6, 6.0], "spread": [5.1, 4.0, 3.2]}}}, "fastest_reaction_by_r²SCAN+rVV10_at_400_C": {"doubts": ["Some of these results are doubtful; see the notes after them."], "sort": "an attack at the S that anchors the inhibitor, with a ligand going to the face's Mo", "reaction_energy_eV": {"r²SCAN+rVV10": -4.33, "rev-vdW-DF2": -4.27, "optB88-vdW": -4.29, "spread": "0.06 eV (1%)"}, "vibrations": "estimated", "log10_prefactor_per_second_at_400_C": 12.2, "notes_on_the_results": {"doubts": ["A constrained structure stands in for its transition state, so its rate is rough.", "Its top is a structure with the whole precursor held where its way in between the inhibitors was hardest in the learned potential. That top, and so the barrier, are those of getting in between the inhibitors, and not of the change in bonds.", "The surface without what leaves was built afresh from the undisturbed layer, which gave a lower form than the search's own. No path to that form was searched.", "Other bonds changed too, or an inhibitor was pushed up, and the energies include that."]}}, "notes_on_the_results": {"doubts": ["The whole precursor binds more strongly once it has entered between the inhibitors, which is listed as a reaction.", "The bound precursor is partly or wholly an ion, with no bond to the face or the layer. Such ions repel, so this binding holds only for about one to a cell, and doesn't show that they would fill the sites. No hybrid checked that transfer of charge, which semilocal functionals tend to overstate."]}}}, "comparison": {"about": "These are calculated steps on ideal slabs, and no forecast of whether or where a film grows, even where the methods agree. A rule that we built on such steps called 22 of 50 published cases of selective deposition rightly (44%), where always saying “no selectivity” gets 25. What follows comes from the same states as the rates above. The precursor's uptake is how often an empty site gains it for at least a second. Where the bound molecule stays that long, every collision is assumed to count, less any that a calculated saddle before that state turns back. Otherwise it's the collisions times the chance of its likeliest reaction that leaves its central atom there. It has a range where a product can fall back or carry that atom off, or where the whole molecule, if it ignored its neighbours, would fill most sites but leaves within a second, as the further step that uses that state up takes a second or no time. Where r²SCAN+rVV10 has a by-product leave within that second, its calculated exit is the further step, and gives no range. By our own criterion the inhibitor stays where a lone molecule takes the layer's form within 100 s at 100 Pa, and then can't return to the gas within a second. A form that loses an H to a metal, or an acidic one to a bare metallic nitride's N or a metal's adsorbed O (whose hop to the metal is assumed), stays instead unless it's over 0.2 eV uphill in free energy, with that H adsorbed or gone as H₂ at 0.1 Pa, and always where we lack the H's energy. The layer is then taken to be complete, unless heat removes one of its molecules, or takes one over the top of a scission on a metal (other than a β hydrogen's), within a second, which may only thin it, and the precursor then has no rate. Nor has it where a form that wouldn't last crosses such a top, or loses one of two fragments other than H, sooner than it returns to the gas. Otherwise, where no form stays the surface is taken to be clean, though a few molecules may still break there, and where only another form does, whose layer wasn't calculated, the precursor has no rate. A layer is full by our own cut-off on what a further molecule gains, and a missing molecule's site is as it was before the inhibitor came. Further bonds, cross-links and reactions of a molecule's leftover ligands are left out, and only a few sorts of loss were searched. A form that has given off a by-product is assumed not to return, though on a hydroxylated oxide it might, by taking a neighbouring OH's proton.", "the_inhibitor's_fate": {"Mo(110)": {"r²SCAN+rVV10": ["thins or decomposes", "thins or decomposes", "thins or decomposes"], "rev-vdW-DF2": ["thins or decomposes", "thins or decomposes", "thins or decomposes"], "optB88-vdW": ["thins or decomposes", "thins or decomposes", "thins or decomposes"]}, "SiOCH": {"r²SCAN+rVV10": ["reacts too slowly to stay", "reacts too slowly to stay", "reacts too slowly to stay"], "rev-vdW-DF2": ["reacts too slowly to stay", "reacts too slowly to stay", "reacts too slowly to stay"], "optB88-vdW": ["reacts too slowly to stay", "reacts too slowly to stay", "reacts too slowly to stay"], "HSE06-D3(BJ)": ["reacts too slowly to stay", "reacts too slowly to stay", "reacts too slowly to stay"], "ωB97M-V": ["reacts too slowly to stay", "reacts too slowly to stay", "reacts too slowly to stay"]}}, "log10_of_the_precursor's_uptake_on_Mo(110)_over_that_on_SiOCH": {"without the inhibitor": {"r²SCAN+rVV10": [3.3, 3.7, 3.9], "rev-vdW-DF2": [4.2, 4.3, 4.4], "optB88-vdW": [2.3, 2.9, 3.2], "spread": [1.9, 1.4, 1.2]}}, "at_400_C": {"without the inhibitor": "By r²SCAN+rVV10, on Mo(110) the precursor binds by 6.8 eV and stays, and is assumed to be taken up at every collision, which is an upper limit, as any barrier on its way in is left out. On SiOCH the precursor is taken up by reacting (O–H* + MoCl₅ → O–MoCl₄* + HCl), at about 10^0 s⁻¹. Its calculated uptake is at least tenfold faster on Mo(110) by all 3 methods. It's over 1 s⁻¹ on both by r²SCAN+rVV10 and optB88-vdW."}}, "run_times": {"about": "Measured hours of all the calculations that this pair draws on, most of which other records share. A card is a GPU.", "programs": ["dft", "dft", "PET-MAD-S 1.6.0", "simple-dftd3 1.7"], "r²SCAN+rVV10": {"core_hours": 1819.09}, "rev-vdW-DF2": {"core_hours": 296.65}, "optB88-vdW": {"core_hours": 251.66}, "HSE06-D3(BJ)": {"core_hours": 0.1, "card_hours": 0.07}, "ωB97M-V": {"core_hours": 0.23, "card_hours": 0.07}, "searches, and other runs": {"core_hours": 595.98, "card_hours": 0.19}}}